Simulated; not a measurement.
{"formula": "Bi6TiO8(PO4)2", "space_group": "C2", "property": "Pockels effect", "method": {"name": "r²SCAN perturbation theory for χ⁽²⁾, the Raman tensors, the Born charges and the vibrations at Γ, in a clamped cell at 0 K and at low optical frequency", "program": "The DFT code, with our own scripts for combining those by Veithen, Gonze and Ghosez's formula", "known_error": "In our tests on ten bulk crystals with gaps over 1.5 eV in r²SCAN, a main entry was typically 16% from the measured one and 0.6 to 1.3 times it, but three or four times off against films of AlN and GaN, and other entries were rougher."}, "notes": ["r is in Voigt's notation, with x along a, y along b and z normal to both. Symmetry gives the entries that aren't listed, and all change sign in the inverted crystal.", "Each largest value is over all polarisations of the light and directions of the field. The field's sense, which isn't given, is the one that makes r positive, and its parts' signs follow that.", "A field E changes the refractive index n by −n³rE/2.", "The electrons' and the ions' parts are given for the six largest entries only.", "Where a cation has a lone pair, as Pb, Bi and Sn can, r²SCAN can greatly overstate the polar distortion, as it did in PbTiO₃ and Sn₂P₂S₆.", "The tests that give the known error had no compound of Bi.", "The values leave out spin–orbit coupling."], "values": {"largest_r_pm_per_V": 7.64, "largest_n3r_pm_per_V": 86.4, "largest_n3r_over_the_permittivity_along_the_field_pm_per_V": 2.21, "of_the_largest_r": {"light_polarised": "at θ = 55° from z and φ = 115° from x", "field": "at θ = 52° from z and φ = 117° from x", "electrons_part_pm_per_V": 0.28, "ions_part_pm_per_V": 7.36, "clamped_permittivity_along_the_field": 43.3, "vibrations_that_give_most": [{"frequency_cm-1": 81, "part_pm_per_V": 1.87, "kinetic_energy": "41% on O, 39% on Bi and 13% on P"}, {"frequency_cm-1": 108, "part_pm_per_V": 1.08, "kinetic_energy": "67% on Bi and 23% on O"}]}, "of_the_largest_n3r_over_the_permittivity": {"light_polarised": "at θ = 67° from z and φ = 123° from x", "field": "at θ = 83° from z and φ = 142° from x", "refractive_index": 2.234, "r_pm_per_V": 6.28, "electrons_part_pm_per_V": 0.39, "ions_part_pm_per_V": 5.89, "clamped_permittivity_along_the_field": 31.6, "vibrations_that_give_most": [{"frequency_cm-1": 118, "part_pm_per_V": 1.23, "kinetic_energy": "63% on O and 23% on Bi"}, {"frequency_cm-1": 108, "part_pm_per_V": 0.97, "kinetic_energy": "67% on Bi and 23% on O"}]}, "r_pm_per_V": {"r22": -5.89, "r32": -5.09, "r43": -4.34, "r61": -3.78, "r12": -2.41, "r63": 2.03, "r41": 0.93, "r52": 0.32}, "electrons_parts_pm_per_V": {"r22": -0.25, "r32": -0.07, "r43": -0.07, "r61": -0.33, "r12": -0.34, "r63": 0.05}, "ions_parts_pm_per_V": {"r22": -5.64, "r32": -5.02, "r43": -4.27, "r61": -3.45, "r12": -2.07, "r63": 1.98}, "refractive_indices_for_light_polarised": {"at θ = 69° from z and φ = 0° from x": 2.171, "along b": 2.235, "at θ = 21° from z and φ = 180° from x": 2.258}}, "structure": {"cell": {"a": 15.32, "b": 5.401, "c": 11.311, "beta": 132.47}, "sites": [["Bi", "4c", 0.0108, 0, 0.6779], ["Bi", "4c", 0.161, 0.4523, 0.9857], ["Bi", "4c", 0.1615, 0.4982, 0.6524], ["Ti", "2a", 0, 0.0185, 0], ["P", "4c", 0.1421, 0.5344, 0.2712], ["O", "2b", 0, 0.254, 0.5], ["O", "2b", 0, 0.7428, 0.5], ["O", "4c", 0.0671, 0.5187, 0.3156], ["O", "4c", 0.0878, 0.0715, 0.9439], ["O", "4c", 0.1017, 0.7726, 0.1633], ["O", "4c", 0.1143, 0.3101, 0.1638], ["O", "4c", 0.1681, 0.2652, 0.8178], ["O", "4c", 0.1725, 0.7612, 0.8224], ["O", "4c", 0.2253, 0.0567, 0.5912]], "relaxed_in": "r²SCAN", "starting_structure": "a calculated one from the Materials Project"}, "ground_state": {"method": "r²SCAN", "program": "dft", "energy_above_hull_meV_per_atom": 0, "magnetic_order": "none"}, "notes_on_the_results": {"notes": ["The electrons' response keeps r²SCAN's own gap, which is about 3.0 eV on its k-mesh, though a mesh can miss the band edges. The cell is clamped, as above its acoustic resonances, so the part that a piezoelectric strain adds is left out.", "The product n³r is largest for about the same light and field as r.", "The remaining notes are on the crystal's structure and ground state.", "Without spin–orbit coupling, a wide gap in r²SCAN of an oxide of Bi is typically within about 10% of the measured edge of absorption."]}, "run_times": {"this_property": ["r²SCAN DFPT Raman tensors and χ⁽²⁾ with their ground state (25 atoms, 18 k-points, 75-point k-mesh for the density and further k-points of its own for the field's response): 2.0 min on 16 vCPUs (AMD EPYC).", "r²SCAN DFPT Γ-point phonons, permittivity and Born charges with their ground state (25 atoms, 24 k-points, further k-points of its own for the field's response): 84 s on 16 vCPUs (AMD EPYC).", "r²SCAN DFPT Γ-point phonons with their ground state (25 atoms, 120 k-points): 3.5 min on 16 vCPUs (AMD EPYC).", "Together these used 1.8 vCPU-hours."]}}